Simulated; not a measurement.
{"formula": "LiTmNiSn", "space_group": "F-43m", "property": "Mössbauer parameters", "of": {"nucleus": "119Sn"}, "method": {"name": "r²SCAN", "program": "our DFT code", "known_error": "In our tests its isomer shifts missed 27 measured ones by 0.12 mm/s on average, and its splittings were typically a quarter off, and too large for tin(II)."}, "notes": ["The parameters are for atoms at rest. Velocities are for the γ ray of 23.87 keV.", "The isomer shift is against CaSnO₃ or SnO₂, from the density at the nucleus by a straight line that is fitted to the measured shifts of 27 sites. How well it ranks similar crystals hasn't been tested. Any hyperfine field from the 4f moments of Tm is left out.", "The values leave out spin–orbit coupling.", "The remaining notes are on the crystal's structure and ground state.", "Tm is calculated as trivalent, with its 4f electrons held in the core, so their moment and levels are left out. Its PAW file is pslibrary's, regenerated with an added f projector that was set by agreement with VASP.", "Tm's empty 4f level may really lie below the conduction band, and narrow the gap.", "In an intermetallic compound, boride, carbide or silicide of a transition metal, the gap in r²SCAN can be too wide as well as too narrow.", "The ground state's values with spin–orbit coupling are our DFT code's without it, plus the changes that VASP finds in r²SCAN, since our DFT code can't add it with our PAW files that hold 4f electrons in the core."], "values": {"sites": {"Sn": {"isomer_shift_mm_per_s": 1.45, "quadrupole_splitting_mm_per_s": 0}}}, "structure": {"cell": {"a": 6.445}, "sites": [["Li", "4a", 0, 0, 0], ["Tm", "4c", 0.25, 0.25, 0.25], ["Ni", "4b", 0.5, 0.5, 0.5], ["Sn", "4d", 0.75, 0.75, 0.75]], "relaxed_in": "r²SCAN", "starting_structure": "a calculated one from the Open Quantum Materials Database"}, "ground_state": {"method": "r²SCAN", "program": "our DFT code", "energy_above_hull_meV_per_atom": 0, "magnetic_order_without_4f_moments": "none"}, "notes_on_the_results": {"notes": ["By Löwdin's projections, Sn's valence shell holds 1.28 s and 3.45 p electrons. These counts move charge from anions to cations, so they compare only between sites with like neighbours, and to about 0.03 electron. In a few test crystals an s electron was worth about +3.6 mm/s of shift, and a p electron −0.4."]}, "run_times": {"this_property": ["Our DFT code, r²SCAN single point with electric field gradients (4 atoms, 8×8×8 k-mesh): 8 s on 4 vCPUs (Intel Xeon).", "Our DFT code, r²SCAN single point (4 atoms, 8×8×8 k-mesh): 8 s on 4 vCPUs (Intel Xeon).", "Together these used 64 vCPU-seconds."]}}